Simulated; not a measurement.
{"formula": "RbSmHgTe3", "space_group": "Cmcm", "property": "effective masses", "method": {"name": "r²SCAN+rVV10 without spin–orbit coupling or phonons, as the bare bands' conductivity masses, averaged over each edge's carriers at 300 K", "program": "Our DFT code and BoltzTraP2 26.3.1", "known_error": "We have no test with 4f electrons in the core, and in our tests against HSE06 with spin–orbit coupling, r²SCAN's mean masses were 8% off for the electrons of 12 semiconductors and 13% off for the holes of nine, which were mostly too light."}, "notes": ["A carrier's mass is the harmonic mean over directions.", "The distance to the next band is the least at one k-point, among the states within 0.1 eV of the edge.", "Spin–orbit coupling on its heavy atoms can change the masses markedly.", "Real 4f levels, which are left out, can lie within the gap, and then take the place of a band edge.", "The remaining notes are on the crystal's structure and ground state.", "Sm is calculated as trivalent, with its 4f electrons held in the core, so their moment and levels are left out. Its PAW file is pslibrary's, regenerated with an added f projector that was set by agreement with VASP.", "Sm's empty 4f level may really lie below the conduction band, and narrow the gap.", "The gap in r²SCAN+rVV10 is typically 20 to 30% too narrow, by our tests.", "With spin–orbit coupling a gap in r²SCAN+rVV10 is usually too narrow, so it needn't be nearer the real one than the gap without.", "The ground state's values with spin–orbit coupling are our DFT code's without it, plus the changes that VASP finds in r²SCAN, since our DFT code can't add it with our PAW files that hold 4f electrons in the core."], "caution": "The crystal's structure or ground state is in some doubt; see the notes after the results.", "values": {"electron_mass_mₑ": 0.28, "electron_masses_by_direction_mₑ": {"along a": 0.2, "along c": 0.33, "along b": 0.4}, "electron_density_of_states_mass_mₑ": 0.27, "effective_density_of_conduction_states_at_300_K_per_cm3": 3.5e+18, "conduction_bottom_at": "Γ", "distance_to_the_next_conduction_band_eV": 0.54, "hole_mass_mₑ": 0.42, "hole_masses_by_direction_mₑ": {"along a": 0.18, "along c": 1.2, "along b": 1.6}, "hole_density_of_states_mass_mₑ": 0.64, "effective_density_of_valence_states_at_300_K_per_cm3": 1.3e+19, "valence_top_at": "Γ", "distance_to_the_next_valence_band_eV": 0.09}, "structure": {"cell": {"a": 4.513, "b": 15.967, "c": 11.821}, "sites": [["Rb", "4c", 0, 0.2466, 0.25], ["Sm", "4a", 0, 0, 0], ["Hg", "4c", 0, 0.5413, 0.25], ["Te", "4c", 0, 0.9272, 0.25], ["Te", "8f", 0, 0.3665, 0.5491]], "relaxed_in": "r²SCAN+rVV10", "starting_structure": "a calculated one from the Open Quantum Materials Database"}, "ground_state": {"method": "r²SCAN+rVV10", "program": "our DFT code", "energy_above_hull_meV_per_atom": 0, "magnetic_order_without_4f_moments": "none"}, "notes_on_the_results": {"notes": ["The remaining notes are on the crystal's structure and ground state.", "The ground state's band edges weren't searched for again with spin–orbit coupling, so its gap with that may be too wide."]}, "run_times": {"this_property": ["Our DFT code, r²SCAN+rVV10 single point with band energies, 6 runs (12 atoms, 24 k-points): from 18 s (bands at 34 k-points) to 58 s (bands at 320 k-points) on 16 vCPUs (Intel Xeon), summing to 3.8 min.", "BoltzTraP2, band interpolation and Boltzmann transport (12 atoms, 6 bands, 613 irreducible k-points): 14 s on 4 vCPUs (AMD EPYC).", "Together these used 62 vCPU-minutes."]}}